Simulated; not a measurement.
{"formula": "RuPd4Pt15", "space_group": "P4/mmm", "property": "Bader charges", "method": {"name": "r²SCAN, with Bader's analysis of the density", "program": "our DFT code", "known_error": "In our tests on over 100 crystals, our DFT code's and VASP's mean charges of an element differed by 0.01 e in the median, and by about 0.3 e at most, in perchlorates, where our DFT code's match a calculation with all the electrons."}, "notes": ["Sites are numbered by element in the order of the structure's list, and are given only where an element's atoms differ by 0.05 e or more.", "A Bader charge is not an oxidation state: in a salt it's usually smaller, and in an alloy it also counts how the atoms share the space.", "Our own script averages the atoms' charges, and gives any maximum of the density on a bond between two like atoms of a non-metal or metalloid to those atoms.", "Electrons between the atoms, as in an electride, count as an atom's unless the density has a maximum there.", "The values leave out spin–orbit coupling.", "The remaining notes are on the crystal's structure and ground state.", "The magnetic orders were compared without spin–orbit coupling, which is strong on Ru, and can change which is lowest.", "r²SCAN can give a metal moments that are too large, or that the real one lacks, and can choose the wrong order."], "structure": {"cell": {"a": 3.925, "c": 19.652}, "sites": [["Ru", "1a", 0, 0, 0], ["Pd", "2g", 0, 0, 0.1986], ["Pd", "2g", 0, 0, 0.3999], ["Pt", "1c", 0.5, 0.5, 0], ["Pt", "2e", 0, 0.5, 0.5], ["Pt", "2h", 0.5, 0.5, 0.1995], ["Pt", "2h", 0.5, 0.5, 0.3998], ["Pt", "4i", 0, 0.5, 0.098], ["Pt", "4i", 0, 0.5, 0.2997]], "relaxed_in": "r²SCAN", "starting_structure": "a calculated one from the Alexandria database"}, "values": {"mean_charges_e": {"Ru": 0.61, "Pd": 0.18, "Pt": -0.09}, "charges_of_unlike_sites_e": {"Pt1": -0.16, "Pt2": -0.06, "Pt3": -0.08, "Pt4": -0.06, "Pt5": -0.12, "Pt6": -0.07}, "mean_basin_volumes_Å3": {"Ru": 13.0, "Pd": 13.5, "Pt": 15.7}}, "ground_state": {"method": "r²SCAN", "program": "our DFT code", "energy_above_hull_meV_per_atom": 4, "magnetic_order": "antiferromagnetic"}, "run_times": {"this_property": ["Our DFT code, r²SCAN single point with Bader charges (40 atoms, 200 k-points, spin-polarised): 11 min on 16 vCPUs (Intel Xeon)."]}}